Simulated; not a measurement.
{"formula": "BaBi(CO3)2", "space_group": "C2/c", "property": "band gap", "method": {"name": "HSE06, without phonons or spin–orbit coupling, but for the values that name the coupling", "program": "dft", "known_error": "In our tests HSE06 closed several narrow gaps, of up to 0.3 eV, and an optical one of 0.75 eV. A zero can also be false where the real crystal has a lower symmetry."}, "notes": ["The calculation keeps the crystal's symmetry, so it could miss a gap that needs orbitals or charges to order, or atoms to pair."], "caution": "The crystal's structure or ground state is in some doubt; see the notes after the results.", "structure": {"cell": {"a": 9.725, "b": 9.336, "c": 6.893, "beta": 106.01}, "sites": [["Ba", "4e", 0, 0.0809, 0.25], ["Bi", "4e", 0, 0.5268, 0.25], ["C", "8f", 0.2326, 0.1205, 0.6646], ["O", "8f", 0.1171, 0.1882, 0.6443], ["O", "8f", 0.142, 0.3263, 0.2513], ["O", "8f", 0.23, 0.0109, 0.0997]], "relaxed_in": "r²SCAN", "starting_structure": "a calculated one from the Alexandria database"}, "values": {"band_gap_eV": 0.0, "band_gap_with_spin_orbit_eV": 0.0}, "ground_state": {"method": "r²SCAN", "program": "dft", "energy_above_hull_meV_per_atom": 91, "band_gap_eV": 0.0, "band_gap_with_spin_orbit_eV": 0.0, "magnetic_order": "none"}, "notes_on_the_results": {"notes": ["The valence and conduction bands overlap, by at least 0.25 eV.", "When HSE06 is made self-consistent with spin–orbit coupling, any gap is still under 0.05 eV.", "The remaining notes are on the crystal's structure and ground state.", "The ground state's bands, in r²SCAN, touch or overlap only slightly, and that functional can close a real gap."]}, "run_times": {"this_property": ["HSE06 single point with band energies (20 atoms, 50 k-points, bands at 5 k-points): 19 s on 16 vCPUs (AMD EPYC).", "HSE06+SOC single point with band energies (20 atoms, 50 k-points, bands at 1 k-point): 2.1 min on 32 vCPUs (AMD EPYC).", "Together these used 71 vCPU-minutes."]}}